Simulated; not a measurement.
{"material": "amorphous Zr₀.₈La₀.₂O₁.₆₃N₀.₁₈ on GaN", "family": "amorphous insulators on GaN and silicon carbide", "design": {"channel": "GaN", "host": "Zr", "guest": "La", "share": 0.2, "nitrogen": 0.1}, "what": "one periodic stack of amorphous Zr₀.₈La₀.₂O₁.₆₃N₀.₁₈ and GaN(0001), with two interfaces", "formula": "Ga120La7Zr28H18N127O65", "method": "Quenched from the melt with the learned potential PET-MAD, and partly relaxed in r²SCAN with the channel's inner planes held. The barriers use this stack's line-up, HSE06 edges for the channel, and dielectric-dependent PBE0 edges for the vibrating glass. The channel is two mirrored halves, whose backs are capped with hydrogen and face each other across a gap.", "check_against_measurements": {"summary": "Barriers for holes were compared with 18 photoemission values from three groups, mostly of simple oxides on GaN. A change of insulator within one group's values was 0.63 eV off, against 1.03 eV for predicting no change, but among the metal oxides alone it was hardly better than predicting no change. Barriers for electrons failed the same check (1.6 eV off, no better than no change), and oxynitrides, the interface's own dipole and the other properties are unchecked.", "properties": {"barrier for holes": {"bar": "missed, with an error in a change of 0.63 eV, where 0.5 was allowed and predicting no change gives 1.03", "least_change_taken_as_resolved": "0.65 eV"}}, "failed": {"barrier for electrons": "an error in a change of 1.63 eV, against a bar of 0.50 and 1.60 for predicting no change"}}, "known_limit": "Against 12 measured cases on GaN and SiC, ten of this method's conduction edges were within about 0.8 eV, as often high as low. MgO's was about 3 eV too low, and that of an oxide of Al and Ti 1.5 eV too high. So a change in the barrier for electrons between insulators was no better than predicting none.", "caveats": ["By our own rule, a cell is partly crystallised if its cations' strongest Bragg peak is over half a perfect crystal's. Glassy ones have 0.15 to 0.4 of it, and some lie between.", "The hybrid's gaps of these glasses can miss those of real films by about 2 eV either way. Silica's is 9.9 eV against a measured 8.9 (Afanas'ev and Stesmans, 2000), and MgO's barriers on GaN are 2.3 eV for holes and 0.1 for electrons, against a measured 1.2 and 2.8 (Supardan and colleagues, 2019)."], "against_photoemission": "This very pair wasn't compared. In the check's ZrO₂ on GaN, the insulator's conduction edge over the channel's valence edge is 0.32 eV below one group's measured value, and the barrier for holes is 0.75 eV above one group's measured value. Nitrogen moves the valence edge, and this design may miss by another amount.", "quench_ps": 13.8, "partly_crystallised": false, "strongest_bragg_peak_of_the_cations": 0.329, "barriers_ev": {"electrons": 1.317, "holes": 0.148}, "r2scan_gap_at_one_k_point_ev": 1.987, "largest_force_left_ev_angstrom": 0.11, "structure_from_learned_potential": {"lattice_angstrom": [[9.567, 5.524, 0.0], [-9.567, 5.524, 0.0], [0.0, 0.0, 44.831]], "sites_fractional": [["Ga", 0.0069, 0.5097, 0.628], ["Ga", 0.1655, 0.8327, 0.6238], ["Ga", 0.0024, 0.999, 0.6255], ["Ga", 0.1689, 0.3292, 0.6279], ["Ga", 0.3327, 0.6645, 0.6246], ["Ga", 0.3398, 0.1669, 0.6259], ["Ga", 0.5041, 0.4949, 0.625], ["Ga", 0.6729, 0.8338, 0.6258], ["Ga", 0.5016, 0.998, 0.6153], ["Ga", 0.6732, 0.3337, 0.6272], ["Ga", 0.8364, 0.6674, 0.6265], ["Ga", 0.8254, 0.1574, 0.6267], ["N", 0.1704, 0.6681, 0.6106], ["N", 0.334, 0.9989, 0.6105], ["N", 0.1705, 0.1649, 0.612], ["N", 0.3346, 0.4963, 0.6121], ["N", 0.5041, 0.8311, 0.6109], ["N", 0.5062, 0.3318, 0.611], ["N", 0.668, 0.665, 0.6115], ["N", 0.835, 0.999, 0.611], ["N", 0.667, 0.1672, 0.6097], ["N", 0.8386, 0.5021, 0.6121], ["N", 0.9991, 0.8322, 0.6106], ["N", 0.9994, 0.3326, 0.6151], ["Ga", 0.1663, 0.666, 0.5675], ["Ga", 0.3311, 0.0002, 0.5665], ["Ga", 0.1669, 0.1666, 0.5684], ["Ga", 0.3332, 0.4984, 0.5683], ["Ga", 0.5008, 0.8305, 0.5666], ["Ga", 0.5013, 0.3333, 0.5679], ["Ga", 0.6672, 0.6661, 0.5681], ["Ga", 0.8336, 0.0, 0.5679], ["Ga", 0.6695, 0.1698, 0.5665], ["Ga", 0.8345, 0.5008, 0.5686], ["Ga", 0.9987, 0.8328, 0.5676], ["Ga", 0.0004, 0.3338, 0.5696], ["N", 0.0, 0.5, 0.5536], ["N", 0.1667, 0.8333, 0.5536], ["N", 0.0, 0.0, 0.5536], ["N", 0.1667, 0.3333, 0.5536], ["N", 0.3333, 0.6667, 0.5536], ["N", 0.3333, 0.1667, 0.5536], ["N", 0.5, 0.5, 0.5536], ["N", 0.6667, 0.8333, 0.5536], ["N", 0.5, 0.0, 0.5536], ["N", 0.6667, 0.3333, 0.5536], ["N", 0.8333, 0.6667, 0.5536], ["N", 0.8333, 0.1667, 0.5536], ["Ga", 0.0, 0.5, 0.51], ["Ga", 0.1667, 0.8333, 0.51], ["Ga", 0.0, 0.0, 0.51], ["Ga", 0.1667, 0.3333, 0.51], ["Ga", 0.3333, 0.6667, 0.51], ["Ga", 0.3333, 0.1667, 0.51], ["Ga", 0.5, 0.5, 0.51], ["Ga", 0.6667, 0.8333, 0.51], ["Ga", 0.5, 0.0, 0.51], ["Ga", 0.6667, 0.3333, 0.51], ["Ga", 0.8333, 0.6667, 0.51], ["Ga", 0.8333, 0.1667, 0.51], ["N", 0.1667, 0.6667, 0.4957], ["N", 0.3333, 1.0, 0.4957], ["N", 0.1667, 0.1667, 0.4957], ["N", 0.3333, 0.5, 0.4957], ["N", 0.5, 0.8333, 0.4957], ["N", 0.5, 0.3333, 0.4957], ["N", 0.6667, 0.6667, 0.4957], ["N", 0.8333, 1.0, 0.4957], ["N", 0.6667, 0.1667, 0.4957], ["N", 0.8333, 0.5, 0.4957], ["N", 0.0, 0.8333, 0.4957], ["N", 1.0, 0.3333, 0.4957], ["Ga", 0.1667, 0.6667, 0.4521], ["Ga", 0.3333, 1.0, 0.4521], ["Ga", 0.1667, 0.1667, 0.4521], ["Ga", 0.3333, 0.5, 0.4521], ["Ga", 0.5, 0.8333, 0.4521], ["Ga", 0.5, 0.3333, 0.4521], ["Ga", 0.6667, 0.6667, 0.4521], ["Ga", 0.8333, 1.0, 0.4521], ["Ga", 0.6667, 0.1667, 0.4521], ["Ga", 0.8333, 0.5, 0.4521], ["Ga", 0.0, 0.8333, 0.4521], ["Ga", 1.0, 0.3333, 0.4521], ["N", 0.0, 0.5, 0.4378], ["N", 0.1667, 0.8333, 0.4378], ["N", 0.0, 0.0, 0.4378], ["N", 0.1667, 0.3333, 0.4378], ["N", 0.3333, 0.6667, 0.4378], ["N", 0.3333, 0.1667, 0.4378], ["N", 0.5, 0.5, 0.4378], ["N", 0.6667, 0.8333, 0.4378], ["N", 0.5, 0.0, 0.4378], ["N", 0.6667, 0.3333, 0.4378], ["N", 0.8333, 0.6667, 0.4378], ["N", 0.8333, 0.1667, 0.4378], ["Ga", 0.0, 0.5, 0.3941], ["Ga", 0.1667, 0.8333, 0.3941], ["Ga", 0.0, 0.0, 0.3941], ["Ga", 0.1667, 0.3333, 0.3941], ["Ga", 0.3333, 0.6667, 0.3941], ["Ga", 0.3333, 0.1667, 0.3941], ["Ga", 0.5, 0.5, 0.3941], ["Ga", 0.6667, 0.8333, 0.3941], ["Ga", 0.5, 0.0, 0.3941], ["Ga", 0.6667, 0.3333, 0.3941], ["Ga", 0.8333, 0.6667, 0.3941], ["Ga", 0.8333, 0.1667, 0.3941], ["N", 0.1667, 0.6667, 0.3798], ["N", 0.3333, 1.0, 0.3798], ["N", 0.1667, 0.1667, 0.3798], ["N", 0.3333, 0.5, 0.3798], ["N", 0.5, 0.8333, 0.3798], ["N", 0.5, 0.3333, 0.3798], ["N", 0.6667, 0.6667, 0.3798], ["N", 0.8333, 1.0, 0.3798], ["N", 0.6667, 0.1667, 0.3798], ["N", 0.8333, 0.5, 0.3798], ["N", 0.0, 0.8333, 0.3798], ["N", 1.0, 0.3333, 0.3798], ["H", 0.3333, 1.0, 0.3571], ["H", 0.1667, 0.1667, 0.3571], ["H", 0.3333, 0.5, 0.3571], ["H", 0.5, 0.8333, 0.3571], ["H", 0.6667, 0.6667, 0.3571], ["H", 0.6667, 0.1667, 0.3571], ["H", 0.8333, 0.5, 0.3571], ["H", 0.0, 0.8333, 0.3571], ["H", 1.0, 0.3333, 0.3571], ["Ga", 0.9944, 0.4973, 0.0006], ["Ga", 0.1604, 0.8352, 0.9999], ["Ga", 0.9892, 0.9948, 0.9998], ["Ga", 0.1508, 0.3227, 0.001], ["Ga", 0.327, 0.6642, 0.008], ["Ga", 0.3245, 0.1661, 0.0006], ["Ga", 0.4967, 0.4976, 0.9979], ["Ga", 0.6618, 0.8313, 0.9994], ["Ga", 0.4885, 0.9992, 0.9999], ["Ga", 0.6625, 0.3306, 0.9995], ["Ga", 0.8247, 0.6621, 0.9976], ["Ga", 0.8222, 0.1626, 0.0026], ["N", 0.1619, 0.6683, 0.0151], ["N", 0.3251, 0.9987, 0.0149], ["N", 0.156, 0.1609, 0.0151], ["N", 0.3247, 0.4938, 0.0129], ["N", 0.4947, 0.8335, 0.0135], ["N", 0.4952, 0.3312, 0.0138], ["N", 0.66, 0.6639, 0.0138], ["N", 0.8246, 0.9968, 0.0153], ["N", 0.6557, 0.1628, 0.0149], ["N", 0.8279, 0.4988, 0.0136], ["N", 0.9911, 0.8283, 0.0134], ["N", 0.9904, 0.3306, 0.0154], ["Ga", 0.1644, 0.6673, 0.059], ["Ga", 0.3324, 0.0, 0.0581], ["Ga", 0.1652, 0.1652, 0.0582], ["Ga", 0.3331, 0.4972, 0.0583], ["Ga", 0.502, 0.8357, 0.0584], ["Ga", 0.4998, 0.333, 0.0574], ["Ga", 0.6664, 0.6662, 0.0573], ["Ga", 0.8328, 0.9995, 0.0583], ["Ga", 0.6652, 0.1668, 0.0583], ["Ga", 0.8321, 0.5002, 0.0575], ["Ga", 0.9982, 0.8325, 0.0573], ["Ga", 0.999, 0.3332, 0.0585], ["N", 0.0, 0.5, 0.0722], ["N", 0.1667, 0.8333, 0.0722], ["N", 0.0, 0.0, 0.0722], ["N", 0.1667, 0.3333, 0.0722], ["N", 0.3333, 0.6667, 0.0722], ["N", 0.3333, 0.1667, 0.0722], ["N", 0.5, 0.5, 0.0722], ["N", 0.6667, 0.8333, 0.0722], ["N", 0.5, 0.0, 0.0722], ["N", 0.6667, 0.3333, 0.0722], ["N", 0.8333, 0.6667, 0.0722], ["N", 0.8333, 0.1667, 0.0722], ["Ga", 0.0, 0.5, 0.1159], ["Ga", 0.1667, 0.8333, 0.1159], ["Ga", 0.0, 0.0, 0.1159], ["Ga", 0.1667, 0.3333, 0.1159], ["Ga", 0.3333, 0.6667, 0.1159], ["Ga", 0.3333, 0.1667, 0.1159], ["Ga", 0.5, 0.5, 0.1159], ["Ga", 0.6667, 0.8333, 0.1159], ["Ga", 0.5, 0.0, 0.1159], ["Ga", 0.6667, 0.3333, 0.1159], ["Ga", 0.8333, 0.6667, 0.1159], ["Ga", 0.8333, 0.1667, 0.1159], ["N", 0.1667, 0.6667, 0.1301], ["N", 0.3333, 1.0, 0.1301], ["N", 0.1667, 0.1667, 0.1301], ["N", 0.3333, 0.5, 0.1301], ["N", 0.5, 0.8333, 0.1301], ["N", 0.5, 0.3333, 0.1301], ["N", 0.6667, 0.6667, 0.1301], ["N", 0.8333, 1.0, 0.1301], ["N", 0.6667, 0.1667, 0.1301], ["N", 0.8333, 0.5, 0.1301], ["N", 0.0, 0.8333, 0.1301], ["N", 1.0, 0.3333, 0.1301], ["Ga", 0.1667, 0.6667, 0.1738], ["Ga", 0.3333, 1.0, 0.1738], ["Ga", 0.1667, 0.1667, 0.1738], ["Ga", 0.3333, 0.5, 0.1738], ["Ga", 0.5, 0.8333, 0.1738], ["Ga", 0.5, 0.3333, 0.1738], ["Ga", 0.6667, 0.6667, 0.1738], ["Ga", 0.8333, 1.0, 0.1738], ["Ga", 0.6667, 0.1667, 0.1738], ["Ga", 0.8333, 0.5, 0.1738], ["Ga", 0.0, 0.8333, 0.1738], ["Ga", 1.0, 0.3333, 0.1738], ["N", 0.0, 0.5, 0.1881], ["N", 0.1667, 0.8333, 0.1881], ["N", 0.0, 0.0, 0.1881], ["N", 0.1667, 0.3333, 0.1881], ["N", 0.3333, 0.6667, 0.1881], ["N", 0.3333, 0.1667, 0.1881], ["N", 0.5, 0.5, 0.1881], ["N", 0.6667, 0.8333, 0.1881], ["N", 0.5, 0.0, 0.1881], ["N", 0.6667, 0.3333, 0.1881], ["N", 0.8333, 0.6667, 0.1881], ["N", 0.8333, 0.1667, 0.1881], ["Ga", 0.0, 0.5, 0.2317], ["Ga", 0.1667, 0.8333, 0.2317], ["Ga", 0.0, 0.0, 0.2317], ["Ga", 0.1667, 0.3333, 0.2317], ["Ga", 0.3333, 0.6667, 0.2317], ["Ga", 0.3333, 0.1667, 0.2317], ["Ga", 0.5, 0.5, 0.2317], ["Ga", 0.6667, 0.8333, 0.2317], ["Ga", 0.5, 0.0, 0.2317], ["Ga", 0.6667, 0.3333, 0.2317], ["Ga", 0.8333, 0.6667, 0.2317], ["Ga", 0.8333, 0.1667, 0.2317], ["N", 0.1667, 0.6667, 0.246], ["N", 0.3333, 1.0, 0.246], ["N", 0.1667, 0.1667, 0.246], ["N", 0.3333, 0.5, 0.246], ["N", 0.5, 0.8333, 0.246], ["N", 0.5, 0.3333, 0.246], ["N", 0.6667, 0.6667, 0.246], ["N", 0.8333, 1.0, 0.246], ["N", 0.6667, 0.1667, 0.246], ["N", 0.8333, 0.5, 0.246], ["N", 0.0, 0.8333, 0.246], ["N", 1.0, 0.3333, 0.246], ["H", 0.3333, 1.0, 0.2688], ["H", 0.1667, 0.1667, 0.2688], ["H", 0.3333, 0.5, 0.2688], ["H", 0.5, 0.8333, 0.2688], ["H", 0.6667, 0.6667, 0.2688], ["H", 0.6667, 0.1667, 0.2688], ["H", 0.8333, 0.5, 0.2688], ["H", 0.0, 0.8333, 0.2688], ["H", 1.0, 0.3333, 0.2688], ["O", 0.028, 0.5242, 0.9612], ["O", 0.9706, 0.8461, 0.7795], ["O", 0.0815, 0.2574, 0.9007], ["N", 0.5768, 0.2648, 0.795], ["O", 0.1445, 0.0616, 0.8366], ["O", 0.6741, 0.1396, 0.8415], ["O", 0.9045, 0.9752, 0.9058], ["Zr", 0.5584, 0.4492, 0.8091], ["La", 0.0899, 0.4477, 0.8657], ["O", 0.773, 0.1251, 0.6657], ["Zr", 0.1888, 0.2313, 0.809], ["Zr", 0.8403, 0.1346, 0.7574], ["Zr", 0.0436, 0.089, 0.8714], ["O", 0.9455, 0.9784, 0.9593], ["O", 0.2175, 0.6998, 0.8479], ["N", 0.3477, 0.5784, 0.8689], ["O", 0.4111, 0.3821, 0.7736], ["N", 0.6974, 0.3336, 0.6685], ["O", 0.3704, 0.1743, 0.6663], ["O", 0.5061, 0.7597, 0.7249], ["O", 0.6646, 0.4225, 0.8466], ["Zr", 0.8754, 0.6551, 0.7562], ["O", 0.2381, 0.0904, 0.7818], ["Zr", 0.4301, 0.1976, 0.7604], ["N", 0.5712, 0.6275, 0.8305], ["O", 0.7277, 0.6138, 0.9], ["O", 0.1803, 0.6334, 0.7394], ["Zr", 0.6846, 0.9849, 0.8725], ["Zr", 0.3736, 0.8032, 0.7479], ["O", 0.8785, 0.3002, 0.7872], ["Zr", 0.0674, 0.4744, 0.7708], ["N", 0.5193, 0.8566, 0.8417], ["O", 0.385, 0.4787, 0.7164], ["O", 0.7973, 0.1512, 0.9615], ["O", 0.2282, 0.8455, 0.9022], ["O", 0.1785, 0.3124, 0.6691], ["O", 0.6557, 0.8247, 0.9584], ["Zr", 0.6111, 0.4409, 0.9313], ["Zr", 0.3557, 0.7804, 0.883], ["Zr", 0.5129, 0.9961, 0.8089], ["Zr", 0.8467, 0.5824, 0.866], ["O", 0.1564, 0.838, 0.6638], ["O", 0.8861, 0.9905, 0.7295], ["O", 0.6808, 0.6554, 0.7177], ["O", 0.4645, 0.4132, 0.8969], ["O", 0.2173, 0.0923, 0.897], ["O", 0.9811, 0.5953, 0.7823], ["O", 0.2941, 0.1521, 0.9603], ["Zr", 0.3226, 0.2921, 0.6929], ["O", 0.5182, 0.9758, 0.8989], ["O", 0.69, 0.9976, 0.7853], ["Zr", 0.7568, 0.3151, 0.8188], ["O", 0.6763, 0.3253, 0.9576], ["O", 0.9745, 0.9771, 0.6656], ["O", 0.0014, 0.8169, 0.7211], ["Zr", 0.7768, 0.7994, 0.9317], ["O", 0.0175, 0.3275, 0.7393], ["La", 0.9306, 0.3211, 0.6915], ["Zr", 0.0668, 0.0132, 0.7502], ["O", 0.3314, 0.8037, 0.7939], ["O", 0.3166, 0.8696, 0.7111], ["O", 0.9644, 0.5614, 0.8975], ["O", 0.7908, 0.1481, 0.9046], ["Zr", 0.4869, 0.6526, 0.6872], ["O", 0.9205, 0.752, 0.8434], ["O", 0.4705, 0.01, 0.9584], ["Zr", 0.6972, 0.4805, 0.6939], ["O", 0.5095, 0.4845, 0.6673], ["O", 0.1966, 0.4717, 0.8022], ["O", 0.1647, 0.8448, 0.9582], ["N", 0.6911, 0.5997, 0.7772], ["O", 0.9194, 0.4712, 0.8411], ["Zr", 0.9463, 0.1418, 0.9357], ["O", 0.3513, 0.6757, 0.665], ["O", 0.37, 0.0103, 0.8333], ["O", 0.8668, 0.5289, 0.7207], ["La", 0.7607, 0.8316, 0.809], ["O", 0.019, 0.1306, 0.7784], ["Zr", 0.8457, 0.845, 0.6934], ["La", 0.292, 0.4276, 0.9272], ["O", 0.8265, 0.6663, 0.6683], ["O", 0.3704, 0.3319, 0.8321], ["La", 0.1429, 0.8442, 0.8179], ["O", 0.4539, 0.0219, 0.7591], ["Zr", 0.5412, 0.6038, 0.8744], ["Zr", 0.0986, 0.6678, 0.9307], ["O", 0.6286, 0.7936, 0.8959], ["O", 0.8072, 0.6547, 0.9557], ["Zr", 0.5208, 0.5811, 0.7512], ["O", 0.7365, 0.1669, 0.7249], ["O", 0.2481, 0.626, 0.9177], ["O", 0.4697, 0.6868, 0.7792], ["O", 0.0391, 0.5462, 0.6693], ["La", 0.4148, 0.1939, 0.8644], ["Zr", 0.6348, 0.1377, 0.9327], ["Zr", 0.116, 0.7246, 0.6979], ["O", 0.8453, 0.9873, 0.8495], ["La", 0.5519, 0.111, 0.6935], ["O", 0.1114, 0.2898, 0.9605], ["Zr", 0.3802, 0.6608, 0.8219], ["Zr", 0.3, 0.0274, 0.931], ["N", 0.4938, 0.4841, 0.9562], ["O", 0.2367, 0.1477, 0.7255], ["O", 0.6687, 0.8093, 0.6675], ["O", 0.5087, 0.208, 0.9142], ["O", 0.0759, 0.2494, 0.8422], ["O", 0.5258, 0.3046, 0.7198]]}, "structure_after_r2scan": {"lattice_angstrom": [[9.567, 5.524, 0.0], [-9.567, 5.524, 0.0], [0.0, 0.0, 44.831]], "sites_fractional": [["Ga", 0.0094, 0.5111, 0.6284], ["Ga", 0.1671, 0.8338, 0.6242], ["Ga", 0.0043, 0.0002, 0.6259], ["Ga", 0.172, 0.3303, 0.6282], ["Ga", 0.3349, 0.6649, 0.6249], ["Ga", 0.3423, 0.168, 0.6262], ["Ga", 0.506, 0.4958, 0.6252], ["Ga", 0.6758, 0.835, 0.626], ["Ga", 0.5031, 0.9989, 0.616], ["Ga", 0.6756, 0.3356, 0.6279], ["Ga", 0.8387, 0.6687, 0.6267], ["Ga", 0.828, 0.1592, 0.6271], ["N", 0.1728, 0.6695, 0.6107], ["N", 0.3357, 0.9998, 0.6105], ["N", 0.1729, 0.166, 0.6121], ["N", 0.3366, 0.497, 0.612], ["N", 0.5063, 0.8323, 0.6111], ["N", 0.5083, 0.3329, 0.611], ["N", 0.6701, 0.666, 0.6115], ["N", 0.8373, 0.0006, 0.6111], ["N", 0.6689, 0.1678, 0.6102], ["N", 0.8414, 0.5039, 0.6121], ["N", 0.001, 0.8336, 0.6106], ["N", 0.0024, 0.3342, 0.6152], ["Ga", 0.1665, 0.6662, 0.5678], ["Ga", 0.3313, 0.0003, 0.5668], ["Ga", 0.1672, 0.1668, 0.5686], ["Ga", 0.3334, 0.4984, 0.5685], ["Ga", 0.501, 0.8308, 0.567], ["Ga", 0.5016, 0.3335, 0.5682], ["Ga", 0.6675, 0.6662, 0.5683], ["Ga", 0.834, 0.0003, 0.5681], ["Ga", 0.6695, 0.17, 0.5669], ["Ga", 0.8349, 0.5012, 0.5688], ["Ga", 0.9988, 0.833, 0.5678], ["Ga", 0.0009, 0.3342, 0.5699], ["N", 0.0, 0.5, 0.5536], ["N", 0.1667, 0.8333, 0.5536], ["N", 0.0, 0.0, 0.5536], ["N", 0.1667, 0.3333, 0.5536], ["N", 0.3333, 0.6667, 0.5536], ["N", 0.3333, 0.1667, 0.5536], ["N", 0.5, 0.5, 0.5536], ["N", 0.6667, 0.8333, 0.5536], ["N", 0.5, 0.0, 0.5536], ["N", 0.6667, 0.3333, 0.5536], ["N", 0.8333, 0.6667, 0.5536], ["N", 0.8333, 0.1667, 0.5536], ["Ga", 0.0, 0.5, 0.51], ["Ga", 0.1667, 0.8333, 0.51], ["Ga", 0.0, 0.0, 0.51], ["Ga", 0.1667, 0.3333, 0.51], ["Ga", 0.3333, 0.6667, 0.51], ["Ga", 0.3333, 0.1667, 0.51], ["Ga", 0.5, 0.5, 0.51], ["Ga", 0.6667, 0.8333, 0.51], ["Ga", 0.5, 0.0, 0.51], ["Ga", 0.6667, 0.3333, 0.51], ["Ga", 0.8333, 0.6667, 0.51], ["Ga", 0.8333, 0.1667, 0.51], ["N", 0.1667, 0.6667, 0.4957], ["N", 0.3333, 1.0, 0.4957], ["N", 0.1667, 0.1667, 0.4957], ["N", 0.3333, 0.5, 0.4957], ["N", 0.5, 0.8333, 0.4957], ["N", 0.5, 0.3333, 0.4957], ["N", 0.6667, 0.6667, 0.4957], ["N", 0.8333, 1.0, 0.4957], ["N", 0.6667, 0.1667, 0.4957], ["N", 0.8333, 0.5, 0.4957], ["N", 0.0, 0.8333, 0.4957], ["N", 1.0, 0.3333, 0.4957], ["Ga", 0.1667, 0.6667, 0.4521], ["Ga", 0.3333, 1.0, 0.4521], ["Ga", 0.1667, 0.1667, 0.4521], ["Ga", 0.3333, 0.5, 0.4521], ["Ga", 0.5, 0.8333, 0.4521], ["Ga", 0.5, 0.3333, 0.4521], ["Ga", 0.6667, 0.6667, 0.4521], ["Ga", 0.8333, 1.0, 0.4521], ["Ga", 0.6667, 0.1667, 0.4521], ["Ga", 0.8333, 0.5, 0.4521], ["Ga", 0.0, 0.8333, 0.4521], ["Ga", 1.0, 0.3333, 0.4521], ["N", 0.0, 0.5, 0.4378], ["N", 0.1667, 0.8333, 0.4378], ["N", 0.0, 0.0, 0.4378], ["N", 0.1667, 0.3333, 0.4378], ["N", 0.3333, 0.6667, 0.4378], ["N", 0.3333, 0.1667, 0.4378], ["N", 0.5, 0.5, 0.4378], ["N", 0.6667, 0.8333, 0.4378], ["N", 0.5, 0.0, 0.4378], ["N", 0.6667, 0.3333, 0.4378], ["N", 0.8333, 0.6667, 0.4378], ["N", 0.8333, 0.1667, 0.4378], ["Ga", 0.0, 0.5, 0.3941], ["Ga", 0.1667, 0.8333, 0.3941], ["Ga", 0.0, 0.0, 0.3941], ["Ga", 0.1667, 0.3333, 0.3941], ["Ga", 0.3333, 0.6667, 0.3941], ["Ga", 0.3333, 0.1667, 0.3941], ["Ga", 0.5, 0.5, 0.3941], ["Ga", 0.6667, 0.8333, 0.3941], ["Ga", 0.5, 0.0, 0.3941], ["Ga", 0.6667, 0.3333, 0.3941], ["Ga", 0.8333, 0.6667, 0.3941], ["Ga", 0.8333, 0.1667, 0.3941], ["N", 0.1667, 0.6667, 0.3798], ["N", 0.3333, 1.0, 0.3798], ["N", 0.1667, 0.1667, 0.3798], ["N", 0.3333, 0.5, 0.3798], ["N", 0.5, 0.8333, 0.3798], ["N", 0.5, 0.3333, 0.3798], ["N", 0.6667, 0.6667, 0.3798], ["N", 0.8333, 1.0, 0.3798], ["N", 0.6667, 0.1667, 0.3798], ["N", 0.8333, 0.5, 0.3798], ["N", 0.0, 0.8333, 0.3798], ["N", 1.0, 0.3333, 0.3798], ["H", 0.3333, 1.0, 0.3571], ["H", 0.1667, 0.1667, 0.3571], ["H", 0.3333, 0.5, 0.3571], ["H", 0.5, 0.8333, 0.3571], ["H", 0.6667, 0.6667, 0.3571], ["H", 0.6667, 0.1667, 0.3571], ["H", 0.8333, 0.5, 0.3571], ["H", 0.0, 0.8333, 0.3571], ["H", 1.0, 0.3333, 0.3571], ["Ga", 0.998, 0.5005, 0.0001], ["Ga", 0.1638, 0.8383, 0.9997], ["Ga", 0.9926, 0.9981, 0.999], ["Ga", 0.155, 0.3264, 0.0005], ["Ga", 0.3292, 0.6664, 0.0072], ["Ga", 0.328, 0.1687, 0.0008], ["Ga", 0.5016, 0.4996, 0.9982], ["Ga", 0.6647, 0.8329, 0.9992], ["Ga", 0.4926, 0.0023, 0.9996], ["Ga", 0.6662, 0.3329, 0.9997], ["Ga", 0.8278, 0.6652, 0.9978], ["Ga", 0.8262, 0.1647, 0.0024], ["N", 0.165, 0.6714, 0.0152], ["N", 0.3287, 0.0011, 0.015], ["N", 0.1587, 0.1636, 0.0149], ["N", 0.3284, 0.4967, 0.013], ["N", 0.4975, 0.8355, 0.0135], ["N", 0.499, 0.333, 0.0143], ["N", 0.6635, 0.6668, 0.0143], ["N", 0.8279, 0.9985, 0.0151], ["N", 0.6598, 0.165, 0.015], ["N", 0.8317, 0.5018, 0.0137], ["N", 0.9945, 0.8319, 0.0132], ["N", 0.9939, 0.3334, 0.0151], ["Ga", 0.1648, 0.6676, 0.0587], ["Ga", 0.3328, 0.0002, 0.0579], ["Ga", 0.1652, 0.1654, 0.0579], ["Ga", 0.3332, 0.4976, 0.058], ["Ga", 0.5022, 0.8359, 0.0581], ["Ga", 0.5003, 0.3331, 0.0575], ["Ga", 0.6668, 0.6666, 0.0573], ["Ga", 0.8332, 0.9996, 0.058], ["Ga", 0.6657, 0.167, 0.0581], ["Ga", 0.8327, 0.5006, 0.0573], ["Ga", 0.9986, 0.833, 0.057], ["Ga", 0.9992, 0.3335, 0.0581], ["N", 0.0, 0.5, 0.0722], ["N", 0.1667, 0.8333, 0.0722], ["N", 0.0, 0.0, 0.0722], ["N", 0.1667, 0.3333, 0.0722], ["N", 0.3333, 0.6667, 0.0722], ["N", 0.3333, 0.1667, 0.0722], ["N", 0.5, 0.5, 0.0722], ["N", 0.6667, 0.8333, 0.0722], ["N", 0.5, 0.0, 0.0722], ["N", 0.6667, 0.3333, 0.0722], ["N", 0.8333, 0.6667, 0.0722], ["N", 0.8333, 0.1667, 0.0722], ["Ga", 0.0, 0.5, 0.1159], ["Ga", 0.1667, 0.8333, 0.1159], ["Ga", 0.0, 0.0, 0.1159], ["Ga", 0.1667, 0.3333, 0.1159], ["Ga", 0.3333, 0.6667, 0.1159], ["Ga", 0.3333, 0.1667, 0.1159], ["Ga", 0.5, 0.5, 0.1159], ["Ga", 0.6667, 0.8333, 0.1159], ["Ga", 0.5, 0.0, 0.1159], ["Ga", 0.6667, 0.3333, 0.1159], ["Ga", 0.8333, 0.6667, 0.1159], ["Ga", 0.8333, 0.1667, 0.1159], ["N", 0.1667, 0.6667, 0.1301], ["N", 0.3333, 1.0, 0.1301], ["N", 0.1667, 0.1667, 0.1301], ["N", 0.3333, 0.5, 0.1301], ["N", 0.5, 0.8333, 0.1301], ["N", 0.5, 0.3333, 0.1301], ["N", 0.6667, 0.6667, 0.1301], ["N", 0.8333, 1.0, 0.1301], ["N", 0.6667, 0.1667, 0.1301], ["N", 0.8333, 0.5, 0.1301], ["N", 0.0, 0.8333, 0.1301], ["N", 1.0, 0.3333, 0.1301], ["Ga", 0.1667, 0.6667, 0.1738], ["Ga", 0.3333, 1.0, 0.1738], ["Ga", 0.1667, 0.1667, 0.1738], ["Ga", 0.3333, 0.5, 0.1738], ["Ga", 0.5, 0.8333, 0.1738], ["Ga", 0.5, 0.3333, 0.1738], ["Ga", 0.6667, 0.6667, 0.1738], ["Ga", 0.8333, 1.0, 0.1738], ["Ga", 0.6667, 0.1667, 0.1738], ["Ga", 0.8333, 0.5, 0.1738], ["Ga", 0.0, 0.8333, 0.1738], ["Ga", 1.0, 0.3333, 0.1738], ["N", 0.0, 0.5, 0.1881], ["N", 0.1667, 0.8333, 0.1881], ["N", 0.0, 0.0, 0.1881], ["N", 0.1667, 0.3333, 0.1881], ["N", 0.3333, 0.6667, 0.1881], ["N", 0.3333, 0.1667, 0.1881], ["N", 0.5, 0.5, 0.1881], ["N", 0.6667, 0.8333, 0.1881], ["N", 0.5, 0.0, 0.1881], ["N", 0.6667, 0.3333, 0.1881], ["N", 0.8333, 0.6667, 0.1881], ["N", 0.8333, 0.1667, 0.1881], ["Ga", 0.0, 0.5, 0.2317], ["Ga", 0.1667, 0.8333, 0.2317], ["Ga", 0.0, 0.0, 0.2317], ["Ga", 0.1667, 0.3333, 0.2317], ["Ga", 0.3333, 0.6667, 0.2317], ["Ga", 0.3333, 0.1667, 0.2317], ["Ga", 0.5, 0.5, 0.2317], ["Ga", 0.6667, 0.8333, 0.2317], ["Ga", 0.5, 0.0, 0.2317], ["Ga", 0.6667, 0.3333, 0.2317], ["Ga", 0.8333, 0.6667, 0.2317], ["Ga", 0.8333, 0.1667, 0.2317], ["N", 0.1667, 0.6667, 0.246], ["N", 0.3333, 1.0, 0.246], ["N", 0.1667, 0.1667, 0.246], ["N", 0.3333, 0.5, 0.246], ["N", 0.5, 0.8333, 0.246], ["N", 0.5, 0.3333, 0.246], ["N", 0.6667, 0.6667, 0.246], ["N", 0.8333, 1.0, 0.246], ["N", 0.6667, 0.1667, 0.246], ["N", 0.8333, 0.5, 0.246], ["N", 0.0, 0.8333, 0.246], ["N", 1.0, 0.3333, 0.246], ["H", 0.3333, 1.0, 0.2688], ["H", 0.1667, 0.1667, 0.2688], ["H", 0.3333, 0.5, 0.2688], ["H", 0.5, 0.8333, 0.2688], ["H", 0.6667, 0.6667, 0.2688], ["H", 0.6667, 0.1667, 0.2688], ["H", 0.8333, 0.5, 0.2688], ["H", 0.0, 0.8333, 0.2688], ["H", 1.0, 0.3333, 0.2688], ["O", 0.0425, 0.5344, 0.9613], ["O", 0.9967, 0.8475, 0.7804], ["O", 0.1007, 0.2684, 0.9], ["N", 0.597, 0.2736, 0.7952], ["O", 0.1791, 0.077, 0.8376], ["O", 0.7088, 0.1589, 0.8417], ["O", 0.9085, 0.9907, 0.9046], ["Zr", 0.5798, 0.4614, 0.8088], ["La", 0.1178, 0.4588, 0.8633], ["O", 0.7833, 0.1312, 0.6664], ["Zr", 0.2168, 0.2381, 0.8086], ["Zr", 0.8643, 0.1411, 0.7579], ["Zr", 0.0655, 0.0999, 0.871], ["O", 0.9533, 0.9865, 0.9585], ["O", 0.2511, 0.717, 0.8489], ["N", 0.374, 0.5904, 0.8694], ["O", 0.4258, 0.389, 0.7745], ["N", 0.7054, 0.3393, 0.6688], ["O", 0.3752, 0.1773, 0.6663], ["O", 0.5164, 0.7653, 0.7245], ["O", 0.6883, 0.4425, 0.8464], ["Zr", 0.893, 0.657, 0.7577], ["O", 0.2605, 0.0938, 0.7821], ["Zr", 0.4512, 0.2074, 0.7601], ["N", 0.5923, 0.642, 0.8291], ["O", 0.7505, 0.6277, 0.9004], ["O", 0.187, 0.6502, 0.7436], ["Zr", 0.7181, 0.003, 0.873], ["Zr", 0.3895, 0.8145, 0.7481], ["O", 0.9017, 0.2989, 0.7891], ["Zr", 0.0831, 0.4792, 0.7722], ["N", 0.5512, 0.8745, 0.8426], ["O", 0.3936, 0.4828, 0.7167], ["O", 0.8077, 0.1553, 0.9615], ["O", 0.2631, 0.8589, 0.9036], ["O", 0.1833, 0.3147, 0.6695], ["O", 0.6613, 0.8274, 0.9585], ["Zr", 0.6308, 0.4545, 0.9326], ["Zr", 0.3902, 0.7918, 0.8845], ["Zr", 0.5449, 0.0123, 0.8111], ["Zr", 0.8732, 0.5973, 0.8673], ["O", 0.1583, 0.8412, 0.6639], ["O", 0.9031, 0.9931, 0.7307], ["O", 0.6843, 0.6591, 0.7156], ["O", 0.4882, 0.4243, 0.8977], ["O", 0.2298, 0.0982, 0.8976], ["O", 0.9665, 0.569, 0.785], ["O", 0.3039, 0.1594, 0.9609], ["Zr", 0.3318, 0.2968, 0.6929], ["O", 0.5512, 0.9861, 0.9001], ["O", 0.7087, 0.0026, 0.7847], ["Zr", 0.7839, 0.3344, 0.8182], ["O", 0.6875, 0.3335, 0.9584], ["O", 0.9812, 0.9835, 0.666], ["O", 0.0146, 0.8224, 0.7215], ["Zr", 0.7874, 0.8105, 0.9316], ["O", 0.0408, 0.3363, 0.7401], ["La", 0.9543, 0.325, 0.6918], ["Zr", 0.0867, 0.0151, 0.7506], ["O", 0.3646, 0.8314, 0.7947], ["O", 0.327, 0.865, 0.7095], ["O", 0.9952, 0.5814, 0.8982], ["O", 0.814, 0.1736, 0.9046], ["Zr", 0.4977, 0.6567, 0.6872], ["O", 0.9534, 0.7701, 0.8458], ["O", 0.4825, 0.0179, 0.9586], ["Zr", 0.7109, 0.487, 0.6945], ["O", 0.5133, 0.486, 0.6671], ["O", 0.2124, 0.4912, 0.8052], ["O", 0.1749, 0.8521, 0.9584], ["N", 0.7064, 0.61, 0.7758], ["O", 0.9406, 0.4821, 0.8432], ["Zr", 0.9611, 0.1571, 0.9347], ["O", 0.358, 0.6739, 0.6649], ["O", 0.4015, 0.0245, 0.836], ["O", 0.882, 0.538, 0.7205], ["La", 0.7862, 0.846, 0.8083], ["O", 0.0406, 0.1331, 0.7791], ["Zr", 0.8561, 0.8495, 0.694], ["La", 0.3119, 0.4372, 0.9266], ["O", 0.8354, 0.6712, 0.6682], ["O", 0.3953, 0.3491, 0.8329], ["La", 0.175, 0.8626, 0.8202], ["O", 0.4748, 0.0374, 0.7531], ["Zr", 0.5653, 0.6113, 0.8733], ["Zr", 0.1293, 0.6799, 0.931], ["O", 0.6446, 0.8001, 0.8954], ["O", 0.8101, 0.6609, 0.9564], ["Zr", 0.5317, 0.5877, 0.7508], ["O", 0.7631, 0.1779, 0.7256], ["O", 0.283, 0.6412, 0.9204], ["O", 0.4729, 0.6892, 0.7779], ["O", 0.0478, 0.5479, 0.6694], ["La", 0.4367, 0.2083, 0.865], ["Zr", 0.6496, 0.1452, 0.9324], ["Zr", 0.126, 0.7295, 0.698], ["O", 0.8719, 0.9997, 0.8482], ["La", 0.5724, 0.118, 0.6959], ["O", 0.1243, 0.3013, 0.9601], ["Zr", 0.4047, 0.6768, 0.8221], ["Zr", 0.3139, 0.0368, 0.9314], ["N", 0.5067, 0.4891, 0.9569], ["O", 0.2529, 0.1562, 0.7261], ["O", 0.6781, 0.814, 0.6673], ["O", 0.5189, 0.2105, 0.9148], ["O", 0.1019, 0.2569, 0.8414], ["O", 0.5424, 0.3169, 0.7201]]}, "definitions": "The barrier for holes is the channel's valence edge less the insulator's, and that for electrons is the insulator's conduction edge less the channel's. By our own rule, the glass's valence edge passes over one filled level for every 20 anions, which in oxides usually puts it 0.2 to 0.7 eV under the highest, and with nitrogen can put it further. Its conduction edge passes over up to as many empty levels that are spread over fewer than ten atoms.", "run_times": ["r²SCAN and HSE06 on the channel's crystal (4 atoms): 11 s on 16 vCPUs (Intel Xeon).", "melt, quench and vibrations of the glass with PET-MAD, 6 runs (98 atoms): 2,996 to 3,980 s each on 4 vCPUs (AMD EPYC).", "r²SCAN relaxation of the glass in the DFT code, 6 runs (98 atoms): 224 to 874 s each on 16 vCPUs (Intel Xeon).", "levels of the glass in the DFT code, once with HSE06 and twice with dielectric-dependent PBE0, 6 runs (98 atoms): 295 to 595 s each on 16 vCPUs (Intel Xeon).", "melt and quench of the insulator on the channel with PET-MAD, 10 runs (275 atoms): 1,145 to 1,849 s each on 16 vCPUs (AMD EPYC).", "r²SCAN relaxation of the stack in the DFT code, 10 runs (365 atoms): 373 to 1,210 s each on 16 vCPUs (Intel Xeon)."]}